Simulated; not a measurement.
{"formula": "NaSmP2S6", "space_group": "P2_1/c", "property": "the f ion's valence, multiplet and levels, and the gap that they leave", "method": {"name": "the Hubbard-I limit, starting from the crystal as relaxed in r²SCAN", "program": "Elk 10.2.4; Quantum ESPRESSO 7.5 for the free ion's tabulated level and orbital", "run_in": "PBEsol", "as_run": ["Hubbard-I limit, from all-electron PBEsol without spin in Elk, with Sm's 4f electrons held in its core. The model omits their mixing with the bands, and their crystal field. The count is changed on every Sm at once, so a dilute one's levels may differ."], "by_quantity": ["band gap: PBEsol with Hubbard-I f levels", "effective moment of the f ion: the free ion's multiplets, at 300 K", "position of the lowest empty 4f level, valence of the f ion: Hubbard-I limit"], "in_general": "All-electron PBEsol holds the f electrons in the core. Half an electron more or fewer gives the energy to gain or lose one. The free ion's multiplets are added, scaled to the lanthanides' measured spectra (from memory) and ionisation energies (NIST). Mixing, crystal field and relaxation are left out. The loss energy is within 0.4 eV of EuO's and Ce₂O₃'s measured gaps, the gain energy 1 eV under Eu₂O₃'s (arXiv:1203.6771, cond-mat/0503667). Elk gives the crystal's levels, Quantum ESPRESSO the free ion's level and orbital, and TRIQS its multiplets. Our own scripts integrate the orbital's repulsion, add these up and choose the valence.", "caveats": ["PBEsol puts the filled bands too high.", "The f level, and any gap that it sets, moves by about 0.3 eV with the size of the sphere in which the f electrons are held.", "Our PAW files hold the 4f electrons of Sm in the core, as those of a trivalent ion, so its 4f moments and levels are left out unless a method treats that shell by name."]}, "notes": ["Hubbard-I limit, from all-electron PBEsol without spin in Elk, with Sm's 4f electrons held in its core. The model omits their mixing with the bands, and their crystal field. The count is changed on every Sm at once, so a dilute one's levels may differ."], "values": {"f_ion's_valence_in_the_Hubbard-I_limit": 3, "energy_to_lift_an_f_electron_into_the_empty_bands_in_the_Hubbard-I_limit_in_eV": 7.3, "energy_to_bring_an_electron_from_the_filled_bands_into_the_f_shell_in_the_Hubbard-I_limit_in_eV": 2.0, "gap_in_the_Hubbard-I_limit_where_it_is_zero_or_a_4f_level_sets_it_in_eV": 2.0, "PBEsol_gap_of_the_bands_other_than_f_at_the_valence_in_the_Hubbard-I_limit_in_eV": 2.7, "free_f_ion's_effective_moment_at_300_K_in_μB": 1.6}, "structure": {"cell": {"a": 11.722, "b": 7.356, "c": 11.123, "beta": 111.6}, "sites": [["Na", "4e", 0.1425, 0.1114, 0.3764], ["Sm", "4e", 0.3473, 0.611, 0.5898], ["P", "4e", 0.1926, 0.6147, 0.2456], ["P", "4e", 0.3243, 0.1031, 0.7484], ["S", "4e", 0.0869, 0.5056, 0.3316], ["S", "4e", 0.1215, 0.6991, 0.0607], ["S", "4e", 0.2189, 0.2037, 0.131], ["S", "4e", 0.3049, 0.6863, 0.8523], ["S", "4e", 0.4065, 0.1866, 0.9348], ["S", "4e", 0.4492, 0.5207, 0.1868]], "relaxed_in": "r²SCAN", "starting_structure": "a measured one from the Crystallography Open Database"}, "notes_on_the_results": {"notes": ["Sm is trivalent here, with five 4f electrons. For each Sm, it would cost 7.3 eV to lift one into the empty bands and 2.0 eV to bring one in from the filled bands.", "With trivalent Sm, the other bands have a gap of 2.7 eV, which PBEsol usually makes 1 to 2 eV too small. PBEsol puts the filled bands too high. With Eu³⁺ filling the cells of 15 hosts, the cost of gaining an electron came out 0.2 to 2 eV under the peak of its charge-transfer absorption in them (Dorenbos, J. Mater. Chem. C 11, 8129, 2023), and least so beside Ti, V or S. The smallest gap is that from the filled bands to 4f, here 2.0 eV.", "Before rounding, the two costs add up to 9.3 eV. Of that, 2.7 eV is the bands' gap, and −0.3 eV comes from Hund's rules and spin–orbit coupling. The other 6.9 eV is mostly the screened repulsion U between evenly spread 4f electrons, and partly the Fermi level's shift as the other bands fill or empty.", "The free ion's ground multiplet is ⁶H5/2, with g = 0.30 and a saturated moment of 0.7 μB, and the next lies 135 meV higher. Its effective moment at 300 K is 1.6 μB, against 0.9 from that multiplet alone.", "Leaving the ion in an excited multiplet gives further strong peaks, which cost up to 2.7 eV more in photoemission, and up to 3.5 eV more in inverse photoemission."]}, "run_times": {"this_calculation": ["Elk, PBEsol all-electron ground state with f electrons in the core, 3 runs (40 atoms): 42 min to 1.9 h each on 16 vCPUs (AMD EPYC), summing to 3.8 h."]}}